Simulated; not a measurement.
{"formula": "Ag2Co2F7", "space_group": "I4_1/amd", "property": "band gap", "method": {"name": "HSE06, without phonons or spin–orbit coupling", "program": "dft", "known_error": "In our tests HSE06 left no gap in two magnets that are measured to have one of about 1 eV or more."}, "notes": ["The calculation keeps the crystal's symmetry, so it could miss a gap that needs orbitals or charges to order, or atoms to pair.", "The remaining notes are on the crystal's structure and ground state.", "r²SCAN+U can choose the wrong magnetic order, or give one to a crystal that really has none.", "With a U, an order of the d orbitals can distort a crystal far more than it really does."], "caution": "The crystal's structure or ground state is in some doubt; see the notes after the results.", "values": {"band_gap_eV": 0.0, "sizes_of_the_largest_moments_within_atomic_spheres_μB": {"Co": 2.9, "F": 0.12}}, "structure": {"origin_choice": 2, "cell": {"a": 7.412, "c": 10.355}, "sites": [["Ag", "8c", 0, 0, 0], ["Co", "8d", 0, 0, 0.5], ["F", "4a", 0, 0.75, 0.125], ["F", "8e", 0, 0.25, 0.1795], ["F", "16g", 0.3009, 0.5509, 0.875]], "relaxed_in": "r²SCAN+U (U = 2.3 eV on Co)", "starting_structure": "a guess, made by putting other elements into another crystal's structure, and relaxing or resizing it with learned potentials"}, "ground_state": {"method": "r²SCAN+U", "program": "dft", "energy_above_hull_meV_per_atom": 0, "band_gap_eV": 0.0, "magnetic_order": "antiferromagnetic"}, "notes_on_the_results": {"notes": ["The bands touch, cross or nearly do, so any gap is under 0.05 eV.", "The band edges aren't followed once the gap has closed, so how far the bands overlap or have crossed is unknown.", "The remaining notes are on the crystal's structure and ground state.", "The crystal's relaxation began in space group Fd-3m with 22 atoms in the primitive cell, and didn't keep that symmetry.", "The ground state's Fermi level lies about 0.3 eV below a gap of about 2.2 eV, with 2 holes between them for every 22 atoms.", "The crystal comes out as a metal with its U, which suits insulators: a U favours moments, and an order of charges or orbitals that would open a gap can be missed."]}, "run_times": {"this_property": ["HSE06 single point with band energies (22 atoms, 75 k-points, bands at 7 k-points, spin-polarised): 3.3 min on 16 vCPUs (AMD EPYC).", "HSE06 single point with band energies (22 atoms, 75 k-points, bands at 9 k-points, spin-polarised): 2.3 min on 32 vCPUs (Intel Xeon).", "PBEsol+U single point, 2 runs (22 atoms, 2×2×2 k-mesh, spin-polarised): 12 to 17 s each on 4 vCPUs (AMD EPYC).", "PBEsol+U search for the lowest filling of the orbitals (22 atoms, 2×2×2 k-mesh, spin-polarised, light settings): 3.8 min on 4 vCPUs (AMD EPYC).", "Together these used 2.4 vCPU-hours."]}}